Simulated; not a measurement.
{"formula": "Cs2PtC2", "space_group": "P-3m1", "property": "relaxed structure and formation energy", "method": {"name": "r²SCAN", "program": "our DFT code", "known_error": "On alloys and other crystals with few anions or none in our tests, it missed measured formation enthalpies by 0.05 eV per atom and volumes by 1.5% on average. Its competing phases and elements may have used one too. Put on one zero, their energies agreed within 0.13 meV per atom in nine of ten, but about one magnetic run in fifty ended in another state."}, "notes": ["A learned potential took the relaxation's first steps, and DFT finished it. No distortion of lower symmetry was looked for, except any that an order of spins or orbitals brings, so the crystal may be unstable against one.", "The values with spin–orbit coupling rest on a further run, with no atom moved. All the others leave it out. In our tests on six compounds, our DFT code and VASP differed by 0.01 eV per atom on average in the coupling's effect on the formation energy.", "The hull is built from a list of measured and predicted phases of these elements, in the same method. Most of those were relaxed by a learned potential and then loosely by DFT, which in a few left the potential's cell as it was.", "In our tests the cohesive energies of 22 transition metals missed by 0.4 eV per atom on average, and a compound carries its elements' errors in proportion.", "The formation energy is relative to bcc Cs, fcc Pt and graphite.", "Our list of phases has no other structure of this formula, so none was compared.", "In an intermetallic compound, boride, carbide or silicide of a transition metal, the gap in r²SCAN can be too wide as well as too narrow.", "With spin–orbit coupling a gap in r²SCAN is usually too narrow, so it needn't be nearer the real one than the gap without."], "structure": {"cell": {"a": 5.69, "c": 5.216}, "sites": [["Cs", "2d", "1/3", "2/3", 0.2757], ["Pt", "1a", 0, 0, 0], ["C", "2c", 0, 0, 0.3786]], "relaxed_in": "r²SCAN", "before_relaxation": {"source": "a measured one from the Crystallography Open Database", "space_group": "P-3m1", "cell": {"a": 5.63, "c": 5.229}, "sites": [["Cs", "2d", "1/3", "2/3", 0.2683], ["Pt", "1a", 0, 0, 0], ["C", "2c", 0, 0, 0.3795]]}}, "values": {"formation_energy_eV_per_atom": -0.177, "energy_above_hull_meV_per_atom": 0, "cohesive_energy_eV_per_atom": 4.63, "band_gap_eV": 1.36, "gap_is_direct": false, "least_direct_gap_eV": 1.44, "density_g_per_cm3": 5.51, "volume_Å3_per_atom": 29.24, "magnetic_order": "none", "formation_energy_with_spin_orbit_eV_per_atom": -0.156, "band_gap_with_spin_orbit_eV": 0.95, "least_direct_gap_with_spin_orbit_eV": 0.99, "dimensions_of_bonding": 3, "is_polar": false, "nearest_neighbours_Å": {"C–C": 1.27, "Pt–C": 1.97, "Cs–C": 3.33}, "neighbours": {"Cs": "6 C (3 at 3.33 and 3 at 3.75 Å) and 3 Pt at 3.59 Å", "Pt": "2 C at 1.97 Å (180° apart)", "C": "1 C at 1.27 Å, 1 Pt at 1.97 Å (C–C–Pt 180°) and 6 Cs (3 at 3.33 and 3 at 3.75 Å)"}, "lowest_mixture_of_other_formulas": [{"formula": "CsC8", "space_group": "Fddd", "share_of_atoms": 0.45, "formation_energy_eV_per_atom": -0.08, "structure_is_by_analogy": true}, {"formula": "Cs2Pt3", "space_group": "C2/m", "share_of_atoms": 0.333, "formation_energy_eV_per_atom": -0.267, "structure_is_from": "Alexandria"}, {"formula": "Cs", "share_of_atoms": 0.217}], "energy_above_that_mixture_meV_per_atom": -52}, "measured": ["Measured at an unlisted temperature: a = 5.630 Å and c = 5.229 Å (Ruschewitz, Zeitschrift für anorganische und allgemeine Chemie 627, 1231, 2001; COD 1526418). The relaxed volume is 1.9% larger. In the measured cell, the relaxed fractional coordinates put every atom within 0.04 Å of its measured place.", "The measured highest Raman-active phonon that isn't an LO mode is 1835 cm⁻¹, by Raman spectroscopy (quoted by Krüger, thesis, 2023).", "Measured: volume 28.71 Å³/atom (diffraction)."], "notes_on_the_results": {"notes": ["The relaxed crystal is itself among the listed phases, one from the Materials Project, and the Materials Project or the COD lists a sample in its space group.", "No moments survive from a start with parallel spins.", "The band gap is indirect, from L to A. The least direct gap lies at A."]}, "run_times": {"relaxation_and_ground_state": ["Our DFT code, r²SCAN single point, 3 runs (5 atoms): from 2 s (48 k-points) to 6 s (336 k-points) on 4 vCPUs, summing to 13 s.", "Our DFT code, r²SCAN relaxation, 2 runs (5 atoms): 6 s (336 k-points, 3 steps) and 12 s (80 k-points, 5 steps) on 4 vCPUs (Intel Xeon).", "Our DFT code, r²SCAN single point with band energies, 2 runs (5 atoms, 80 k-points): 5 s (bands at 47 k-points) and 9 s (bands at 76 k-points) on 4 vCPUs (Intel Xeon).", "Our DFT code, r²SCAN+SOC single point with band energies, 2 runs (5 atoms, 48 k-points): 9 s (bands at 8 k-points) and 10 s (with a search for the band edges over many further k-points) on 4 vCPUs.", "Together these used 4.3 vCPU-minutes."]}}